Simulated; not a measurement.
{"formula": "InNbO4", "space_group": "P2/c", "property": "band gap under pressure", "method": {"name": "r²SCAN, from cells of slightly less and more volume with the shape and atoms relaxed, at 0 K", "program": "dft", "known_error": "In our tests of r²SCAN on nine mostly stiff crystals without moments, the gap's dE/d ln V was on average 1.0 eV from the measured one and its dE/dP 7 meV per GPa, though a soft crystal's error per GPa can be many times that."}, "notes": ["The remaining notes are on the crystal's structure and ground state.", "In a wide-gap oxide of Ti, V, Nb, Ta, Mo or W, the gap in r²SCAN is typically 0 to 15% below the measured edge of absorption, by our tests."], "caution": "Some of these results are doubtful; see the notes after them.", "values": {"gap_slope_with_pressure_meV_per_GPa": 25.1, "gap_slope_with_log_volume_eV": -4.56, "least_direct_gap_slope_with_log_volume_eV": null, "hydrostatic_bulk_modulus_GPa": 181}, "measured": ["The measured bulk modulus is 179 GPa, at room temperature, by x-ray diffraction under pressure, on a powder (Garg et al., Inorganic Chemistry, 2017).", "Crystals usually soften as they warm, so a modulus that is measured at room temperature tends to lie below the true one at 0 K.", "Measured: bulk modulus 179 GPa (wolframite)."], "structure": {"cell": {"a": 4.859, "b": 5.797, "c": 5.153, "beta": 91.02}, "sites": [["In", "2e", 0, 0.1812, 0.25], ["Nb", "2f", 0.5, 0.6783, 0.25], ["O", "4g", 0.2404, 0.1188, 0.5985], ["O", "4g", 0.2851, 0.3974, 0.0615]], "relaxed_in": "r²SCAN", "starting_structure": "a measured one from the Crystallography Open Database"}, "ground_state": {"method": "r²SCAN", "program": "dft", "energy_above_hull_meV_per_atom": 0, "band_gap_eV": 3.77, "magnetic_order": "none"}, "notes_on_the_results": {"notes": ["With 2% less and more volume (steps of 0.02 in ln V), and the shape and atoms relaxed, the pressure changes by +3.75 and −3.50 GPa, which is a bulk modulus of 181 GPa. Each 1% of volume changes a by 0.25%, b by 0.43% and c by 0.32%, and the angles too.", "The r²SCAN gap changes by +89 meV when squeezed and by −93 meV when stretched, so dE/d ln V is −4.56 eV and dE/dP is 25.1 meV per GPa.", "The least direct gap changes by +58 meV when squeezed and by −66 meV when stretched. Those make no single slope. The squeezed side alone gives a dE/d ln V of −2.89 eV and the stretched side −3.31, and neither counts as a result."]}, "run_times": {"this_property": ["r²SCAN relaxation in a fixed cell, 7 runs (12 atoms, 256 k-points): from 8 s (1 step) to 43 s (6 steps) on 16 vCPUs (AMD EPYC), summing to 3.1 min.", "r²SCAN single point with band energies, 3 runs (12 atoms, 72 k-points): from 6 s (bands at 74 k-points) to 20 s (bands at 99 k-points) on 4 vCPUs (AMD EPYC), summing to 42 s.", "Together these used 53 vCPU-minutes."]}}